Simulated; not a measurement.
{"formula": "CaGeN", "space_group": "P4/nmm", "property": "relaxed structure and formation energy", "method": {"name": "r²SCAN", "program": "dft", "known_error": "On compounds other than oxides and halides in our tests, it missed measured formation enthalpies by 0.06 eV per atom and volumes by 1.6% on average. Its competing phases and elements may have used any of our builds. Put on one zero, their energies agreed within 0.13 meV per atom in nine of ten, but about one magnetic run in fifty ended in another state."}, "notes": ["A learned potential took the relaxation's first steps, and DFT finished it. No distortion of lower symmetry was looked for, except any that an order of spins or orbitals brings, so the crystal may be unstable against one.", "The hull is built from a list of measured and predicted phases of these elements, in the same method. Most of those were relaxed by a learned potential and then loosely by DFT, which in a few left the potential's cell as it was.", "The states at the Fermi level are averaged over about 0.1 eV.", "The formation energy is relative to fcc Ca, diamond Ge and N₂ molecules.", "Our list of phases has no other structure of this formula, so none was compared."], "structure": {"origin_choice": 2, "cell": {"a": 3.644, "c": 7.168}, "sites": [["Ca", "2c", 0.25, 0.25, 0.1551], ["Ge", "2c", 0.25, 0.25, 0.5689], ["N", "2c", 0.25, 0.25, 0.8245]], "relaxed_in": "r²SCAN", "before_relaxation": {"source": "a calculated one, made by putting other elements into a structure from the Materials Project or the Crystallography Open Database and relaxing it with the learned potential PET-OMat", "space_group": "P4/nmm", "origin_choice": 2, "cell": {"a": 3.663, "c": 7.253}, "sites": [["Ca", "2c", 0.25, 0.25, 0.1541], ["Ge", "2c", 0.25, 0.25, 0.5701], ["N", "2c", 0.25, 0.25, 0.8248]]}}, "values": {"formation_energy_eV_per_atom": -0.78, "energy_above_hull_meV_per_atom": 33, "cohesive_energy_eV_per_atom": 4.36, "band_gap_eV": 0.0, "states_at_fermi_level_per_eV_per_atom": 0.17, "unenhanced_sommerfeld_coefficient_mJ_per_K2_per_mol_of_atoms": 0.4, "density_g_per_cm3": 4.42, "volume_Å3_per_atom": 15.86, "magnetic_order": "none", "dimensions_of_bonding": 3, "is_polar": false, "nearest_neighbours_Å": {"Ge–N": 1.83, "Ca–N": 2.37}, "neighbours": {"Ca": "5 N (1 at 2.37 and 4 at 2.58 Å) and 5 Ge (1 at 2.97 and 4 at 3.25 Å)", "Ge": "1 N at 1.83 Å, 4 Ge at 2.76 Å and 5 Ca (1 at 2.97 and 4 at 3.25 Å)", "N": "1 Ge at 1.83 Å and 5 Ca (1 at 2.37 and 4 at 2.58 Å) [NGeCa₅ octahedron, angles 87 to 93°]"}, "shortest_distances_of_other_pairs_Å": {"Ca–Ca": 3.4}, "lowest_mixture_of_other_formulas": [{"formula": "Ca2GeN2", "space_group": "P4_2/mbc", "share_of_atoms": 0.417, "formation_energy_eV_per_atom": -0.97, "structure_is_from": "the Materials Project"}, {"formula": "CaGeN2", "space_group": "Pca2_1", "share_of_atoms": 0.333, "formation_energy_eV_per_atom": -0.807, "structure_is_from": "our own calculations"}, {"formula": "CaGe2", "space_group": "R-3m", "share_of_atoms": 0.25, "formation_energy_eV_per_atom": -0.56, "structure_is_from": "the Materials Project"}], "energy_above_that_mixture_meV_per_atom": 33}, "notes_on_the_results": {"notes": ["Through its 5 N, Ca shares edges with 8 Ca, and corners with 4 Ca (Ca–N–Ca 174°). That count leaves out Ge.", "The relaxed crystal is itself among the listed phases, one from Alexandria.", "No moments survive from a start with parallel spins."]}, "run_times": {"relaxation_and_ground_state": ["The learned potential PET-MAD, first guess at the structure, which DFT may not use (6 atoms): 10 s on 4 vCPUs (Intel Xeon).", "r²SCAN single point, 4 runs (6 atoms): from 4 s (100 k-points, spin-polarised) to 9 s (968 k-points) on 4 vCPUs (Intel Xeon 6975P-C), summing to 23 s.", "r²SCAN relaxation (6 atoms, 384 k-points, 6 steps): 3 s on one H100 GPU.", "r²SCAN single point with band energies (6 atoms, 486 k-points, bands at 234 k-points): 13 s on 4 vCPUs (Intel Xeon 6975P-C).", "Together these used 3.1 vCPU-minutes and 3 s of an H100."]}}